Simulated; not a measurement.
{"formula": "ZnWO4", "space_group": "P2/c", "property": "lattice thermal conductivity", "of": {"temperature_K": 300}, "method": {"name": "the phonons' Boltzmann equation with three-phonon, four-phonon and isotope scattering, and wave-like tunnelling between branches, on forces from r²SCAN", "program": "The DFT code, phono3py 4.13 and FourPhonon 1.3, with our own scripts for the force constants", "known_error": "In our test of r²SCAN near 300 K on 44 crystals that are bonded in three dimensions, it lay typically 13% above single crystals' measured values and 50% above polycrystals', and one in ten was off by a factor of 2."}, "notes": ["The conductivity is a mean over directions, for the perfect lattice as it is at 0 K, whether or not that survives to this temperature.", "The force constants were fitted to the forces in 118 randomly displaced supercells, with Born charges found by perturbation theory with r²SCAN.", "The strongest bonds set the cubic forces' share, which says little of a loosely held atom.", "The carriers' medians are weighted by the heat that each mode carries, and that of the free path needn't be the product of the other two. These medians follow whichever modes still carry the heat, so more scattering can raise them.", "The carriers' speed along a direction is only its part that way, and the figures that name no direction are of the mean.", "Branches are counted from the lowest at each wavevector.", "The phonons' mesh has 729 wavevectors, and a listed mode's share of the heat is that of all its equivalent wavevectors together. The modes nearest Γ also stand for the longer waves that the mesh misses, so their shares, and those of the lowest frequencies, depend on the mesh.", "Tunnelling between branches is in the conductivity, and is left out of the shares of the heat and of the medians. Tunnelling isn't calculated again for any figure in grains, with one isotope or without four-phonon scattering.", "The grains' walls are taken to scatter every phonon.", "Wavevectors q are in the reciprocal axes of the conventional cell.", "The values leave out spin–orbit coupling.", "The remaining notes are on the crystal's structure and ground state.", "In a wide-gap oxide of Ti, V, Nb, Ta, Mo or W, the gap in r²SCAN is typically 0 to 15% below the measured edge of absorption, by our tests."], "caution": "The crystal's structure or ground state is in some doubt; see the notes after the results.", "structure": {"cell": {"a": 4.675, "b": 5.725, "c": 4.912, "beta": 90.57}, "sites": [["Zn", "2e", 0, 0.1797, 0.25], ["W", "2f", 0.5, 0.683, 0.25], ["O", "4g", 0.2438, 0.124, 0.5969], ["O", "4g", 0.2832, 0.394, 0.0635]], "relaxed_in": "r²SCAN", "starting_structure": "a measured one from the Crystallography Open Database"}, "values": {"conductivity_W_per_m_K": 4.4, "conductivity_by_axis_W_per_m_K": {"a": 4.2, "b": 2.6, "c": 6.3}, "isotopically_pure_conductivity_W_per_m_K": 4.4, "conductivity_in_100_nm_grains_W_per_m_K": 3.5, "lattice_thermal_diffusivity_mm2_per_s": 1.5, "isochoric_heat_capacity_MJ_per_m3_K": 2.83, "heat_carriers": {"median_free_path_nm": 12, "median_speed_km_per_s": 2.6, "median_lifetime_ps": 4.9, "percent_of_heat_capacity_that_carries_half_the_heat": 1.8}, "heat_carriers_along_the_best_direction": {"median_speed_km_per_s": 2.2, "median_lifetime_ps": 4.9, "percent_of_heat_capacity_that_carries_half_the_heat": 1.2}, "heat_carriers_along_the_worst_direction": {"median_speed_km_per_s": 1.7, "median_lifetime_ps": 5.5, "percent_of_heat_capacity_that_carries_half_the_heat": 0.57}, "frequency_below_which_heat_is_carried_cm-1": {"50%": 71, "90%": 350}, "percent_of_heat_by_frequency_cm-1": {"0 to 100": 66, "100 to 200": 14, "200 to 300": 6, "300 to 400": 6, "400 to 500": 1, "500 to 600": 1, "600 to 700": 2, "over 700": 4}, "percent_of_heat_by_branch": {"1": 19, "2": 23, "3": 23, "4": 5, "5": 2, "6": 2, "7 to 36": 26}, "modes_that_carry_the_most_heat": [{"branch": 3, "at": "q = (0, 0, 1/9)", "equivalent_wavevectors": 2, "frequency_cm-1": 46, "speed_km_per_s": 5.9, "lifetime_ps": 28, "percent_of_heat": 4.1}, {"branch": 3, "at": "q = (1/9, 0, 0)", "equivalent_wavevectors": 2, "frequency_cm-1": 44, "speed_km_per_s": 5.4, "lifetime_ps": 28, "percent_of_heat": 3.6}, {"branch": 3, "at": "q = (0, 1/9, 1/9)", "equivalent_wavevectors": 4, "frequency_cm-1": 56, "speed_km_per_s": 5.3, "lifetime_ps": 10, "percent_of_heat": 2.0}, {"branch": 3, "at": "q = (0, 1/9, 0)", "equivalent_wavevectors": 2, "frequency_cm-1": 34, "speed_km_per_s": 5.1, "lifetime_ps": 21, "percent_of_heat": 1.8}, {"branch": 2, "at": "q = (0, 1/9, 1/9)", "equivalent_wavevectors": 4, "frequency_cm-1": 29, "speed_km_per_s": 2.8, "lifetime_ps": 28, "percent_of_heat": 1.5}, {"branch": 2, "at": "q = (0, 0, 1/9)", "equivalent_wavevectors": 2, "frequency_cm-1": 23, "speed_km_per_s": 3.1, "lifetime_ps": 31, "percent_of_heat": 1.2}, {"branch": 1, "at": "q = (0, 0, 1/9)", "equivalent_wavevectors": 2, "frequency_cm-1": 22, "speed_km_per_s": 3.0, "lifetime_ps": 33, "percent_of_heat": 1.2}, {"branch": 1, "at": "q = (1/9, 1/9, 0)", "equivalent_wavevectors": 4, "frequency_cm-1": 28, "speed_km_per_s": 2.8, "lifetime_ps": 22, "percent_of_heat": 1.2}], "heat_capacity_weighted_anharmonic_linewidth_percent_of_frequency": 2.5, "cubic_forces_at_classical_thermal_displacements_percent_of_harmonic": 14, "four_phonon_percent_of_heat_carrying_phonons_scattering": 8, "tunnelling_percent_of_conductivity": 8}, "measured": ["The measured thermal conductivity of the lattice is 4.76 W/(m K), along a, at 300 K, by steady-state heat flow, on a single crystal (Popov et al., 2016). In this crystal's measurements the axes have been renamed where needed, so that a, b and c should be those of about 4.70, 5.73 and 4.94 Å. The papers and the calculated cell may name them otherwise.", "The measured thermal conductivity of the lattice is 3.17 W/(m K), along b, at 300 K, by steady-state heat flow, on a single crystal (Popov et al., 2016). In this crystal's measurements the axes have been renamed where needed, so that a, b and c should be those of about 4.70, 5.73 and 4.94 Å. The papers and the calculated cell may name them otherwise.", "The measured thermal conductivity of the lattice is 4.54 W/(m K), along c, at 300 K, by steady-state heat flow, on a single crystal (Popov et al., 2016). In this crystal's measurements the axes have been renamed where needed, so that a, b and c should be those of about 4.70, 5.73 and 4.94 Å. The papers and the calculated cell may name them otherwise.", "Defects scatter too, so a real sample's value tends to lie below a perfect crystal's."], "ground_state": {"method": "r²SCAN", "program": "dft", "energy_above_hull_meV_per_atom": 0, "magnetic_order": "none"}, "notes_on_the_results": {"notes": ["The conductivity would be 9% higher without four-phonon scattering, and unchanged in the relaxation-time approximation.", "Our own correction for the longest sound waves, which phono3py's mesh samples poorly, gives 11% of the conductivity.", "A separate calculation of its harmonic spectrum, by frozen waves, found no imaginary mode at its own wavevectors.", "The remaining notes are on the crystal's structure and ground state.", "Learned potentials relaxed some other structures of this formula and put them higher, and DFT didn't calculate them, so one may still be lower."]}, "run_times": {"this_property": ["Drawing of randomly displaced supercells: 2 s on 4 vCPUs (Intel Xeon).", "r²SCAN single point, 38 runs: from 9 s (60 atoms, 2×2×2 k-mesh) to 30 s (60 atoms, 12 k-points) on 16 vCPUs, summing to 13 min.", "r²SCAN single point, 84 runs: from 14 s (48 atoms, 4 k-points) to 64 s (60 atoms, 6 k-points) on 4 vCPUs, summing to 48 min.", "r²SCAN DFPT permittivity and Born charges with their ground state (12 atoms, 72 k-points, 288-point k-mesh for the field's response in a reduced basis): 2.5 min on 16 vCPUs (Intel Xeon).", "phono3py and FourPhonon, phonon Boltzmann transport with three-phonon scattering and randomly sampled four-phonon processes, after a fit of force constants to given forces (12 atoms, 729 three-phonon q-points): 6.6 min on 16 vCPUs (AMD EPYC).", "Together these used 9.1 vCPU-hours."]}}